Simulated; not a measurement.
{"formula": "PuB4", "space_group": "P4/mbm", "property": "orbital make-up of the electronic states", "method": {"name": "r²SCAN, with Löwdin's projections of the states", "program": "our DFT code", "known_error": "In our tests on 61 crystals, our DFT code and VASP agreed within 0.05 eV on a centre and 1 point on a share nine times in ten, but another choice of orbitals often changes a share by 10 to 60% of itself, and typically moves a centre by 0.1 eV, or by 0.3 for an early metal's d and 0.7 for a metal's p."}, "notes": ["Our DFT code projects the states on free atoms' orbitals, made orthogonal by Löwdin's method, and our own script averages over energy, so counts and shares are approximate.", "A shell's centre is the mean energy of the middle 80% of its filled states, over all its element's atoms, and its marks are the means around their 10% and 90% points. Its count includes its share of the bonds, so a formally empty shell has one too.", "Energies are from the Fermi level, and states are counted down to −12 eV, or −17 for Pu 6d and B 2p. A shell may have gaps between its marks, so its centre is a mean and needn't be a level. Weight in a distant band can pull a mark far out, and the centre too.", "In reality the 5f states of Pu are much changed by spin–orbit coupling and by correlation, which are left out, so their figures are only a rough guide.", "Densities of states are of both spins, and are converged to about 5%, except beside narrow peaks and in dips. Those at the Fermi level are averaged over about 0.1 eV, so beside a steep edge they take in its tail.", "The rest of the states lies in shells that aren't named, such as most elements' outer s, or in no orbital, as between the atoms. Most metals' empty p shells aren't projected on, so their neighbours' counts and shares take in part of that weight.", "The d shell of Pu is wide enough to take in part of the neighbours' states, so its weight in the filled states and at the Fermi level can be too high.", "The remaining notes are on the crystal's structure and ground state.", "A partly filled 5f shell has several states in r²SCAN, and a calculation can end in one that is up to 0.1 eV per atom above the lowest, with another gap and another ranking of the magnetic orders. In our tests, r²SCAN's volumes for metals with moments on plutonium ran from 6% too small to 10% too large.", "The ground state's moments on plutonium are the spins alone, without the orbital moments that spin–orbit coupling brings. The real moments on plutonium, and their order, may be quite different, and in many such metals they vanish.", "DFT can miss strong correlation in the 5f bands of plutonium, so the real states at the Fermi level may be quite different.", "r²SCAN can give a metal moments that are too large, or that the real one lacks, and can choose the wrong order."], "caution": "The crystal's structure or ground state is in some doubt; see the notes after the results.", "values": {"filled_shells": {"Pu 6d": {"electrons_per_atom": 2.1, "centre_eV": -4.54, "lower_mark_eV": -10.3, "upper_mark_eV": -0.9}, "Pu 5f": {"electrons_per_atom": 5.3, "centre_eV": -1.19, "lower_mark_eV": -2.6, "upper_mark_eV": -0.4}, "B 2p": {"electrons_per_atom": 2.3, "centre_eV": -4.96, "lower_mark_eV": -10.6, "upper_mark_eV": -1.7}}, "states_at_the_fermi_level_per_eV_per_atom": 0.3, "mean_states_per_eV_per_atom_in_ranges_from_the_fermi_level": {"−1.5 to 0 eV": 0.71, "−0.3 to 0 eV": 0.35, "0 to 0.3 eV": 0.5, "0 to 1.5 eV": 0.41}, "shares_at_the_fermi_level_percent": {"Pu 5f": 83, "Pu 6d": 8, "B 2p": 8, "the rest": 1}, "states_at_the_fermi_level_per_eV_per_atom_of_its_element": {"Pu 6d": 0.12, "Pu 5f": 1.23, "B 2p": 0.029}}, "structure": {"cell": {"a": 7.116, "c": 4.039}, "sites": [["Pu", "4g", 0.1867, 0.6867, 0], ["B", "4e", 0, 0, 0.2019], ["B", "4h", 0.4123, 0.9123, 0.5], ["B", "8j", 0.038, 0.1765, 0.5]], "relaxed_in": "r²SCAN", "starting_structure": "a measured one from the Crystallography Open Database"}, "ground_state": {"method": "r²SCAN", "program": "our DFT code", "energy_above_hull_meV_per_atom": 0, "magnetic_order": "antiferromagnetic"}, "notes_on_the_results": {"notes": ["Within 1.5 eV of the Fermi level the density of states, per eV and atom and averaged over about 0.1 eV, is highest (1.33) at −1.20 eV. It stays above half of that from −1.63 to −0.93 eV, which reaches beyond those 1.5 eV. Within 1.5 eV of the Fermi level it is lowest (0.25) at +0.85 eV.", "The remaining notes are on the crystal's structure and ground state.", "In its magnetic order, a distortion shifts atoms by up to 0.01 Å, which is averaged out in the structure that is given."]}, "run_times": {"this_property": ["Our DFT code, r²SCAN single point with density of states (40 atoms, 6×6×6 k-mesh, 11×11×11 k-mesh for the density of states, spin-polarised): 2.6 min on 16 vCPUs (AMD EPYC)."]}}